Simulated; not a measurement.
{"formula": "ZnS", "space_group": "P6_3mc", "property": "refractive index and optical absorption", "method": {"name": "r²SCAN by independent particles, moved to HSE06's gap, without excitons, local fields, phonons or spin–orbit coupling", "program": "dft", "known_error": "In our tests on 54 crystals with direct gaps over 1.2 eV, it missed the refractive index measured below the gap by 3% on average, while Abbe numbers were about a quarter too high, and absorption near the edge was often only half the measured."}, "notes": ["The onsets share the error of HSE06's gap. In our tests on 150 semiconductors to which it gave 1 to 4 eV, HSE06 missed the measured gap by 0.3 eV on average, and was up to about 1 eV too narrow in ionic ones.", "The remaining notes are on the crystal's structure and ground state.", "The gap in r²SCAN is typically 20 to 30% too narrow, by our tests."], "values": {"refractive_index_at_long_wavelengths": 2.28, "electronic_permittivity": 5.21, "refractive_index_at_589_nm": 2.37, "birefringence_at_long_wavelengths": 0.002, "birefringence_at_589_nm": 0.003, "abbe_number": 20, "onset_of_direct_absorption_at_1_per_μm_eV": 3.41, "onset_above_band_gap_eV": 0.02, "onset_of_direct_absorption_at_10_per_μm_eV": 4.58, "direct_absorption_at_589_nm_per_μm": 0, "efficiency_of_an_ideal_solar_cell_0.5_μm_thick_by_direct_absorption_percent": 1.6}, "measured": ["Measured on ZnS (zinc blende, F-43m): electronic permittivity 5.1.", "Measured on ZnS (phase not stated): electronic permittivity 5.2 (optical dielectric constant).", "Measured on ZnS (phase not stated): electronic permittivity 5.14 (298 K).", "Measured on ZnS (phase not stated): refractive index 2.37 (single value).", "Measured on ZnS (phase not stated): refractive index 2.35 (nominal, over 0.4-20 um).", "Measured on ZnS (phase not stated): refractive index 2.356 (Ag-activated).", "Measured on ZnS (wurtzite, P63mc): size of the birefringence 0.004 (single crystal, at 1400 nm).", "Measured on ZnS (wurtzite, P63mc): size of the birefringence 0.02."], "structure": {"cell": {"a": 3.81, "c": 43.577}, "sites": [["Zn", "2a", 0, 0, 0], ["Zn", "2a", 0, 0, 0.2142], ["Zn", "2b", "1/3", "2/3", 0.0714], ["Zn", "2b", "1/3", "2/3", 0.2856], ["Zn", "2b", "1/3", "2/3", 0.4286], ["Zn", "2b", "1/3", "2/3", 0.6428], ["Zn", "2b", "1/3", "2/3", 0.8571], ["S", "2a", 0, 0, 0.0535], ["S", "2a", 0, 0, 0.2677], ["S", "2b", "1/3", "2/3", 0.1249], ["S", "2b", "1/3", "2/3", 0.3391], ["S", "2b", "1/3", "2/3", 0.4821], ["S", "2b", "1/3", "2/3", 0.6963], ["S", "2b", "1/3", "2/3", 0.9107]], "relaxed_in": "r²SCAN", "starting_structure": "a calculated one from the Materials Project"}, "ground_state": {"method": "r²SCAN", "program": "dft", "energy_above_hull_meV_per_atom": 0, "magnetic_order": "none"}, "notes_on_the_results": {"notes": ["Every transition is moved up by 0.67 eV, which makes the least direct gap 3.38 eV, as in HSE06. That is also its band gap.", "The transition across r²SCAN's least direct gap, at Γ, is allowed: its Kane energy 2|p|²/m is 11.09 eV, as a mean over polarisations. That is summed over the 3 transitions within about 0.03 eV of the lowest.", "The polarisations' onsets lie close together: their spread, from where one reaches 1 per μm to where all do, is 0.01 eV.", "Up to 10 eV, the mean ε₂, smoothed, has peaks of 16 at 7.1 eV and 9.0 at 8.8 eV."]}, "run_times": {"this_property": ["HSE06 single point with band energies (28 atoms, 36 k-points, bands at 1 k-point): 2.5 min on 16 vCPUs (Intel Xeon).", "r²SCAN single point with independent-particle optics, 2 runs (28 atoms, 64 k-points): 61 s (1 k-point for the optics, 50 empty bands) and 20 min (106 empty bands) on 4 vCPUs (AMD EPYC).", "Together these used 2.1 vCPU-hours."]}}